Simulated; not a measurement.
{"material": "amorphous Hf₀.₅La₀.₅O₁.₂₇N₀.₃₂ on InSb", "family": "amorphous insulators on silicon, germanium and other cubic channels", "design": {"channel": "InSb", "host": "La", "guest": "Hf", "share": 0.5, "nitrogen": 0.2}, "what": "one periodic stack of amorphous Hf₀.₅La₀.₅O₁.₂₇N₀.₃₂ and InSb(001), with two interfaces", "formula": "Hf33In48La33N23O93Sb40", "method": "A stack is periodic, with two abrupt interfaces on InSb(001), and has no native oxide, interlayer, hydrogen or fixed charge. Both of the channel's faces end in In. The insulator has just enough extra anions to take the electrons of the faces' cut bonds. The insulator was melted and quenched between the faces by the learned potential PET-MAD, with every mass set to 25 u, under restraints that keep the channel whole, its back bonds free of anions, the anions apart and the film unpolarised. Then r²SCAN relaxed it for up to about eight steps at one k-point, with the channel's inner planes held, and lined up the two sides by the potentials at their atoms. The insulator's edges are medians over 6 cells of the glass alone, which PET-MAD quenched and r²SCAN relaxed. They are from PBE0 with 1/ε∞ of exact exchange, in one snapshot of PET-MAD's zero-point and 300 K vibrations. The channel's edges are HSE06's at r²SCAN's lattice, with the valence edge raised as spin–orbit coupling raises r²SCAN's. The code is our DFT code, but for the channel's lattice and spin–orbit shift and the glass's ε∞, which are VASP's.", "check_against_measurements": {"summary": "This method failed its check, against internal photoemission from one group on 12 channels and photoemission from seven groups on silicon. Between channels, a change in the insulator's conduction edge over the channel's valence edge was 0.68 eV off (root mean square), where 0.5 was allowed and predicting no change gives 0.70. A change of insulator was 0.69 eV off for electrons, against 0.64, and 0.87 for holes, against 0.92. Without silica, both were about twice as far off as predicting no change. Against internal photoemission, the conduction edges of insulators other than silica lay 0.5 eV too low on silicon, on average, and 0.5 eV too high on germanium. Barriers for holes were 0.7 eV too high on average, and Al₂O₃'s and HfO₂'s on silicon 0.9 to 2.3 eV too high. Nine of the alloy channels weren't compared, SiGe among them. The channel's gap, which the barrier for electrons subtracts, is unchecked, as are the density, the permittivity and the bonds.", "properties": {}}, "caveats": ["The potential feels no long-range field, and it sets where the ions near the interface end up, and so the interface's dipole. Melting eight pairs again in r²SCAN moved their mean barriers by up to 0.7 eV, and the standard errors leave that out.", "A stack has a gap if r²SCAN gives it over 0.3 eV at its one k-point. The others are averaged in, and the mean is unsound if they are the majority.", "By our own rule, a cell is partly crystallised if its cations' strongest Bragg peak is over half a perfect crystal's. Glassy ones have 0.15 to 0.4 of it, and some lie between.", "The hybrid's gaps of these glasses can miss those of real films by about 2 eV either way. Silica's is 9.9 eV against a measured 8.9 (Afanas'ev and Stesmans, 2000)."], "caution": "Some of these results are doubtful; see the notes after them.", "this_stack": {"electron_barrier_ev": 2.918, "hole_barrier_ev": 1.492, "r2scan_gap_at_one_k_point_ev": 0.932}, "mean_of_all_stacks": {"electron_barrier_ev": 2.874, "hole_barrier_ev": 1.534, "percent_with_a_gap": 90.0}, "partly_crystallised": false, "strongest_bragg_peak_of_the_cations": 0.158, "mean_atom_of_the_channel_faces": {"bonds_to_insulator_anions": 2.375, "bonds_to_insulator_cations": 0.188, "bonds_along_the_face": 0.0, "share_with_under_four_bonds": 0.0}, "largest_force_left_ev_angstrom": 0.107, "quench_ps": 13.8, "structure_from_learned_potential": {"lattice_angstrom": [[13.113, 0.0, 0.0], [0.0, 13.113, 0.0], [0.0, 0.0, 34.943]], "sites_fractional": [["In", 0.9287, 0.948, 0.4788], ["In", 0.2211, 0.2466, 0.4644], ["In", 0.0261, 0.5119, 0.4675], ["In", 0.2205, 0.7256, 0.4748], ["In", 0.5385, 0.9929, 0.4893], ["In", 0.7209, 0.2054, 0.4674], ["In", 0.5274, 0.5544, 0.4701], ["In", 0.7546, 0.7421, 0.4651], ["Sb", 0.1201, 0.3769, 0.4158], ["Sb", 0.3746, 0.113, 0.4308], ["Sb", 0.109, 0.877, 0.4313], ["Sb", 0.3679, 0.6318, 0.4237], ["Sb", 0.6118, 0.3728, 0.4296], ["Sb", 0.8704, 0.1066, 0.422], ["Sb", 0.6175, 0.8751, 0.4258], ["Sb", 0.8778, 0.613, 0.4194], ["In", 0.9919, 0.2421, 0.3741], ["In", 0.2463, 0.9975, 0.3786], ["In", 0.0005, 0.7508, 0.3763], ["In", 0.2539, 0.5013, 0.3739], ["In", 0.489, 0.2429, 0.378], ["In", 0.7417, 0.9927, 0.3742], ["In", 0.4979, 0.7517, 0.3754], ["In", 0.7426, 0.4896, 0.376], ["Sb", 0.125, 0.125, 0.3284], ["Sb", 0.375, 0.375, 0.3284], ["Sb", 0.125, 0.625, 0.3284], ["Sb", 0.375, 0.875, 0.3284], ["Sb", 0.625, 0.125, 0.3284], ["Sb", 0.875, 0.375, 0.3284], ["Sb", 0.625, 0.625, 0.3284], ["Sb", 0.875, 0.875, 0.3284], ["In", 0.0, 0.0, 0.2815], ["In", 0.25, 0.25, 0.2815], ["In", 0.0, 0.5, 0.2815], ["In", 0.25, 0.75, 0.2815], ["In", 0.5, 0.0, 0.2815], ["In", 0.75, 0.25, 0.2815], ["In", 0.5, 0.5, 0.2815], ["In", 0.75, 0.75, 0.2815], ["Sb", 0.125, 0.375, 0.2345], ["Sb", 0.375, 0.125, 0.2345], ["Sb", 0.125, 0.875, 0.2345], ["Sb", 0.375, 0.625, 0.2345], ["Sb", 0.625, 0.375, 0.2345], ["Sb", 0.875, 0.125, 0.2345], ["Sb", 0.625, 0.875, 0.2345], ["Sb", 0.875, 0.625, 0.2345], ["In", 0.0, 0.25, 0.1876], ["In", 0.25, 0.0, 0.1876], ["In", 0.0, 0.75, 0.1876], ["In", 0.25, 0.5, 0.1876], ["In", 0.5, 0.25, 0.1876], ["In", 0.75, 0.0, 0.1876], ["In", 0.5, 0.75, 0.1876], ["In", 0.75, 0.5, 0.1876], ["Sb", 0.125, 0.125, 0.1407], ["Sb", 0.375, 0.375, 0.1407], ["Sb", 0.125, 0.625, 0.1407], ["Sb", 0.375, 0.875, 0.1407], ["Sb", 0.625, 0.125, 0.1407], ["Sb", 0.875, 0.375, 0.1407], ["Sb", 0.625, 0.625, 0.1407], ["Sb", 0.875, 0.875, 0.1407], ["In", 0.996, 0.0074, 0.0938], ["In", 0.2508, 0.251, 0.094], ["In", 0.9943, 0.5091, 0.0931], ["In", 0.2557, 0.746, 0.0919], ["In", 0.4994, 0.0009, 0.0944], ["In", 0.7523, 0.2508, 0.0946], ["In", 0.4948, 0.5072, 0.093], ["In", 0.7441, 0.7534, 0.0935], ["Sb", 0.1299, 0.3865, 0.0473], ["Sb", 0.3872, 0.1363, 0.0484], ["Sb", 0.1457, 0.9035, 0.0501], ["Sb", 0.3991, 0.6446, 0.0421], ["Sb", 0.6479, 0.3969, 0.0482], ["Sb", 0.8739, 0.1362, 0.0427], ["Sb", 0.6205, 0.8801, 0.0443], ["Sb", 0.873, 0.6418, 0.0432], ["In", 0.9741, 0.3004, 0.0038], ["In", 0.2703, 0.0259, 0.9939], ["In", 0.9817, 0.8153, 0.0123], ["In", 0.2609, 0.5165, 0.0053], ["In", 0.5516, 0.241, 0.0099], ["In", 0.7422, 0.0055, 0.9965], ["In", 0.4808, 0.8281, 0.9843], ["In", 0.774, 0.491, 0.9918], ["O", 0.5336, 0.6794, 0.6007], ["O", 0.4518, 0.2865, 0.7954], ["O", 0.6328, 0.0005, 0.7178], ["Hf", 0.2471, 0.8344, 0.8563], ["N", 0.3976, 0.8635, 0.5913], ["O", 0.7877, 0.2774, 0.8894], ["La", 0.7139, 0.6482, 0.7139], ["N", 0.3201, 0.6769, 0.6605], ["La", 0.7973, 0.172, 0.7791], ["Hf", 0.0399, 0.2779, 0.7502], ["La", 0.808, 0.5457, 0.6156], ["N", 0.9409, 0.989, 0.8978], ["La", 0.5643, 0.7163, 0.8262], ["N", 0.2973, 0.8122, 0.517], ["O", 0.264, 0.7694, 0.9101], ["O", 0.0041, 0.3874, 0.509], ["La", 0.3277, 0.2247, 0.7538], ["O", 0.1601, 0.7123, 0.8439], ["La", 0.6789, 0.4059, 0.8608], ["O", 0.5267, 0.231, 0.6505], ["O", 0.5057, 0.6519, 0.7055], ["Hf", 0.4065, 0.4962, 0.8412], ["Hf", 0.4302, 0.2146, 0.8468], ["N", 0.9549, 0.8736, 0.6576], ["N", 0.9583, 0.85, 0.5767], ["O", 0.8963, 0.0721, 0.5167], ["La", 0.2898, 0.5036, 0.5327], ["La", 0.19, 0.7902, 0.6887], ["O", 0.1585, 0.8038, 0.6218], ["O", 0.4935, 0.857, 0.7809], ["O", 0.6329, 0.121, 0.9796], ["La", 0.4607, 0.7766, 0.6504], ["Hf", 0.2621, 0.8019, 0.5761], ["O", 0.0969, 0.1458, 0.8806], ["O", 0.6556, 0.9997, 0.8006], ["O", 0.3403, 0.2505, 0.899], ["Hf", 0.0141, 0.0287, 0.8453], ["O", 0.4309, 0.01, 0.6522], ["Hf", 0.8353, 0.6382, 0.8701], ["N", 0.6184, 0.2518, 0.726], ["Hf", 0.5398, 0.9928, 0.7643], ["N", 0.8651, 0.8127, 0.5004], ["Hf", 0.2988, 0.0185, 0.8102], ["O", 0.1654, 0.2602, 0.6296], ["La", 0.8089, 0.8922, 0.7866], ["Hf", 0.3591, 0.7741, 0.7611], ["O", 0.577, 0.3067, 0.5719], ["O", 0.6363, 0.6665, 0.7728], ["Hf", 0.8505, 0.8125, 0.6181], ["O", 0.75, 0.9588, 0.9348], ["La", 0.3559, 0.3077, 0.6358], ["O", 0.1526, 0.442, 0.5721], ["O", 0.453, 0.0886, 0.7268], ["O", 0.8497, 0.0788, 0.8326], ["O", 0.2315, 0.6962, 0.7483], ["La", 0.4501, 0.2322, 0.5364], ["O", 0.0145, 0.6178, 0.5812], ["O", 0.2916, 0.3128, 0.5125], ["O", 0.0408, 0.8259, 0.7351], ["O", 0.7041, 0.5224, 0.666], ["O", 0.0876, 0.3548, 0.8621], ["N", 0.1626, 0.9598, 0.8493], ["Hf", 0.5131, 0.9867, 0.8508], ["O", 0.725, 0.328, 0.6396], ["La", 0.2601, 0.0675, 0.9008], ["La", 0.3774, 0.6278, 0.9269], ["O", 0.8997, 0.3084, 0.7696], ["O", 0.8891, 0.6345, 0.7364], ["O", 0.6645, 0.6201, 0.489], ["O", 0.9944, 0.236, 0.5657], ["O", 0.6316, 0.1176, 0.5043], ["O", 0.4823, 0.3611, 0.8668], ["N", 0.6268, 0.4648, 0.7354], ["O", 0.3258, 0.4784, 0.8924], ["La", 0.5346, 0.4922, 0.5866], ["O", 0.9195, 0.4338, 0.9793], ["Hf", 0.4307, 0.0278, 0.5929], ["La", 0.5016, 0.7569, 0.5449], ["La", 0.1793, 0.2503, 0.5642], ["N", 0.2825, 0.1673, 0.8313], ["O", 0.2829, 0.855, 0.7984], ["N", 0.4516, 0.0692, 0.8066], ["O", 0.7077, 0.494, 0.5652], ["O", 0.1449, 0.5906, 0.4959], ["La", 0.7755, 0.1026, 0.8873], ["Hf", 0.1372, 0.2326, 0.8316], ["La", 0.1758, 0.3116, 0.9309], ["O", 0.423, 0.6574, 0.7893], ["O", 0.8644, 0.0301, 0.7454], ["O", 0.1843, 0.1525, 0.9638], ["Hf", 0.9561, 0.2155, 0.5131], ["O", 0.9788, 0.9215, 0.8043], ["O", 0.0632, 0.6667, 0.679], ["La", 0.1379, 0.533, 0.861], ["N", 0.0435, 0.1447, 0.799], ["O", 0.82, 0.2894, 0.5029], ["Hf", 0.645, 0.2167, 0.6099], ["Hf", 0.6517, 0.8426, 0.9184], ["O", 0.7031, 0.1212, 0.6597], ["O", 0.6133, 0.8691, 0.8649], ["N", 0.5557, 0.7266, 0.9428], ["O", 0.1768, 0.9401, 0.5672], ["N", 0.0265, 0.7847, 0.9525], ["La", 0.7917, 0.98, 0.6844], ["O", 0.8334, 0.4882, 0.8466], ["O", 0.2604, 0.0478, 0.755], ["O", 0.9669, 0.5916, 0.8935], ["La", 0.0294, 0.0759, 0.9514], ["Hf", 0.3348, 0.0189, 0.6964], ["Hf", 0.926, 0.7211, 0.5442], ["La", 0.2039, 0.5102, 0.7551], ["La", 0.9024, 0.2449, 0.6196], ["O", 0.3792, 0.0649, 0.9516], ["O", 0.4384, 0.6302, 0.8657], ["La", 0.7694, 0.4696, 0.5083], ["O", 0.6869, 0.3016, 0.8079], ["N", 0.762, 0.5135, 0.9324], ["O", 0.3234, 0.8524, 0.9849], ["O", 0.8045, 0.8264, 0.7248], ["Hf", 0.011, 0.4764, 0.5575], ["O", 0.5477, 0.9428, 0.9442], ["O", 0.8309, 0.6978, 0.6583], ["O", 0.6692, 0.6063, 0.8681], ["O", 0.6057, 0.897, 0.5316], ["Hf", 0.5838, 0.3453, 0.7703], ["O", 0.5221, 0.4973, 0.9279], ["Hf", 0.4253, 0.3687, 0.9241], ["La", 0.7322, 0.0096, 0.5562], ["O", 0.1773, 0.3035, 0.7779], ["O", 0.1722, 0.9573, 0.9472], ["Hf", 0.3888, 0.5386, 0.68], ["O", 0.5037, 0.2592, 0.9523], ["O", 0.3804, 0.3959, 0.5769], ["Hf", 0.5189, 0.0964, 0.9396], ["N", 0.383, 0.481, 0.7353], ["O", 0.4182, 0.0327, 0.5276], ["Hf", 0.059, 0.9206, 0.6113], ["La", 0.9183, 0.3909, 0.9063], ["La", 0.2537, 0.9807, 0.5111], ["N", 0.4948, 0.4457, 0.6539], ["O", 0.1074, 0.1776, 0.5011], ["O", 0.1881, 0.9901, 0.6792], ["O", 0.0449, 0.0731, 0.6246], ["O", 0.2686, 0.4615, 0.6596], ["Hf", 0.5094, 0.5614, 0.7537], ["O", 0.7473, 0.9188, 0.6185], ["O", 0.8957, 0.9319, 0.9835], ["O", 0.0573, 0.5615, 0.8008], ["Hf", 0.1898, 0.8045, 0.9571], ["N", 0.3462, 0.1582, 0.5846], ["O", 0.8091, 0.7013, 0.5776], ["O", 0.098, 0.4648, 0.9291], ["Hf", 0.6244, 0.3954, 0.68], ["O", 0.3604, 0.8676, 0.713], ["O", 0.8713, 0.7211, 0.8252], ["N", 0.0457, 0.1763, 0.7064], ["O", 0.9982, 0.2533, 0.9461], ["N", 0.5364, 0.1179, 0.8813], ["Hf", 0.9436, 0.7481, 0.6981], ["O", 0.5722, 0.0847, 0.587], ["O", 0.2728, 0.4914, 0.8167], ["O", 0.9146, 0.5683, 0.5199], ["Hf", 0.1403, 0.141, 0.6629], ["Hf", 0.8945, 0.8664, 0.9294], ["O", 0.5372, 0.4827, 0.8082], ["O", 0.464, 0.5662, 0.5255], ["La", 0.1688, 0.587, 0.6271], ["La", 0.0464, 0.7429, 0.796], ["O", 0.2004, 0.6433, 0.9699], ["O", 0.7792, 0.1673, 0.5867], ["N", 0.3715, 0.9411, 0.8633], ["Hf", 0.5774, 0.1375, 0.6917], ["O", 0.0472, 0.4256, 0.7378], ["N", 0.7867, 0.7552, 0.9116], ["La", 0.0186, 0.5961, 0.9575], ["O", 0.924, 0.4156, 0.5977], ["O", 0.2679, 0.6458, 0.5754], ["La", 0.91, 0.4938, 0.7759], ["Hf", 0.6363, 0.5981, 0.9234], ["O", 0.3225, 0.4126, 0.9643], ["La", 0.0498, 0.0138, 0.7455], ["O", 0.2884, 0.1712, 0.6876]]}, "structure_after_r2scan": {"lattice_angstrom": [[13.113, 0.0, 0.0], [0.0, 13.113, 0.0], [0.0, 0.0, 34.943]], "sites_fractional": [["In", 0.9281, 0.9411, 0.4787], ["In", 0.2213, 0.2368, 0.4634], ["In", 0.0248, 0.5035, 0.4669], ["In", 0.2187, 0.7226, 0.4733], ["In", 0.5361, 0.9907, 0.4886], ["In", 0.722, 0.2006, 0.4669], ["In", 0.5245, 0.5462, 0.4678], ["In", 0.7545, 0.735, 0.4632], ["Sb", 0.1207, 0.3702, 0.4149], ["Sb", 0.3745, 0.1069, 0.4288], ["Sb", 0.106, 0.8715, 0.4292], ["Sb", 0.3687, 0.6312, 0.422], ["Sb", 0.6112, 0.3667, 0.4277], ["Sb", 0.8693, 0.1018, 0.4208], ["Sb", 0.6181, 0.8717, 0.4255], ["Sb", 0.8792, 0.6078, 0.4177], ["In", 0.9886, 0.2387, 0.3743], ["In", 0.2432, 0.9937, 0.3789], ["In", 0.9973, 0.7476, 0.3756], ["In", 0.2529, 0.4994, 0.3742], ["In", 0.486, 0.2399, 0.3779], ["In", 0.739, 0.9897, 0.3739], ["In", 0.4979, 0.7511, 0.3752], ["In", 0.7409, 0.4873, 0.3761], ["Sb", 0.125, 0.125, 0.3284], ["Sb", 0.375, 0.375, 0.3284], ["Sb", 0.125, 0.625, 0.3284], ["Sb", 0.375, 0.875, 0.3284], ["Sb", 0.625, 0.125, 0.3284], ["Sb", 0.875, 0.375, 0.3284], ["Sb", 0.625, 0.625, 0.3284], ["Sb", 0.875, 0.875, 0.3284], ["In", 0.0, 0.0, 0.2815], ["In", 0.25, 0.25, 0.2815], ["In", 0.0, 0.5, 0.2815], ["In", 0.25, 0.75, 0.2815], ["In", 0.5, 0.0, 0.2815], ["In", 0.75, 0.25, 0.2815], ["In", 0.5, 0.5, 0.2815], ["In", 0.75, 0.75, 0.2815], ["Sb", 0.125, 0.375, 0.2345], ["Sb", 0.375, 0.125, 0.2345], ["Sb", 0.125, 0.875, 0.2345], ["Sb", 0.375, 0.625, 0.2345], ["Sb", 0.625, 0.375, 0.2345], ["Sb", 0.875, 0.125, 0.2345], ["Sb", 0.625, 0.875, 0.2345], ["Sb", 0.875, 0.625, 0.2345], ["In", 0.0, 0.25, 0.1876], ["In", 0.25, 0.0, 0.1876], ["In", 0.0, 0.75, 0.1876], ["In", 0.25, 0.5, 0.1876], ["In", 0.5, 0.25, 0.1876], ["In", 0.75, 0.0, 0.1876], ["In", 0.5, 0.75, 0.1876], ["In", 0.75, 0.5, 0.1876], ["Sb", 0.125, 0.125, 0.1407], ["Sb", 0.375, 0.375, 0.1407], ["Sb", 0.125, 0.625, 0.1407], ["Sb", 0.375, 0.875, 0.1407], ["Sb", 0.625, 0.125, 0.1407], ["Sb", 0.875, 0.375, 0.1407], ["Sb", 0.625, 0.625, 0.1407], ["Sb", 0.875, 0.875, 0.1407], ["In", 0.9971, 0.0061, 0.0937], ["In", 0.2536, 0.2485, 0.0939], ["In", 0.997, 0.5061, 0.0931], ["In", 0.2573, 0.7437, 0.0921], ["In", 0.5013, 0.9992, 0.0943], ["In", 0.7527, 0.2503, 0.0942], ["In", 0.4977, 0.5043, 0.0927], ["In", 0.7453, 0.7517, 0.0933], ["Sb", 0.131, 0.3813, 0.0476], ["Sb", 0.3895, 0.1333, 0.0477], ["Sb", 0.147, 0.8996, 0.051], ["Sb", 0.3989, 0.6401, 0.0425], ["Sb", 0.6471, 0.3915, 0.0463], ["Sb", 0.8728, 0.1307, 0.0433], ["Sb", 0.6214, 0.8757, 0.0446], ["Sb", 0.8736, 0.6357, 0.044], ["In", 0.9781, 0.2893, 0.0035], ["In", 0.2752, 0.017, 0.9942], ["In", 0.9867, 0.8049, 0.0127], ["In", 0.2656, 0.5057, 0.0051], ["In", 0.5556, 0.2318, 0.0081], ["In", 0.7466, 0.9965, 0.9965], ["In", 0.486, 0.8151, 0.9844], ["In", 0.7802, 0.4856, 0.9914], ["O", 0.524, 0.6737, 0.5978], ["O", 0.4535, 0.2653, 0.7945], ["O", 0.6273, 0.9715, 0.7135], ["Hf", 0.2573, 0.8158, 0.8566], ["N", 0.3907, 0.8544, 0.5881], ["O", 0.7928, 0.265, 0.8899], ["La", 0.7032, 0.6447, 0.7116], ["N", 0.3111, 0.6662, 0.6584], ["La", 0.7998, 0.1569, 0.7808], ["Hf", 0.0398, 0.2636, 0.7523], ["La", 0.8026, 0.531, 0.6154], ["N", 0.9476, 0.9741, 0.8992], ["La", 0.5653, 0.7019, 0.8234], ["N", 0.2897, 0.8112, 0.515], ["O", 0.2706, 0.7587, 0.9117], ["O", 0.0126, 0.3731, 0.5074], ["La", 0.3243, 0.2063, 0.7541], ["O", 0.1731, 0.6902, 0.8451], ["La", 0.6794, 0.3936, 0.862], ["O", 0.5395, 0.2369, 0.6609], ["O", 0.4933, 0.6366, 0.7074], ["Hf", 0.4081, 0.4853, 0.84], ["Hf", 0.4308, 0.2002, 0.8468], ["N", 0.9486, 0.8574, 0.6565], ["N", 0.9557, 0.8377, 0.5757], ["O", 0.8929, 0.0659, 0.5146], ["La", 0.2864, 0.4945, 0.5308], ["La", 0.1816, 0.7783, 0.6884], ["O", 0.1536, 0.7947, 0.6207], ["O", 0.4921, 0.8337, 0.7753], ["O", 0.639, 0.1125, 0.9789], ["La", 0.4486, 0.7688, 0.6485], ["Hf", 0.2538, 0.7947, 0.5741], ["O", 0.1053, 0.1271, 0.8819], ["O", 0.6525, 0.9645, 0.8013], ["O", 0.3396, 0.2397, 0.8984], ["Hf", 0.0224, 0.0097, 0.8464], ["O", 0.4179, 0.9893, 0.6499], ["Hf", 0.8397, 0.6263, 0.8693], ["N", 0.6391, 0.1893, 0.743], ["Hf", 0.543, 0.9712, 0.7625], ["N", 0.8685, 0.802, 0.4977], ["Hf", 0.3066, 0.9974, 0.8092], ["O", 0.161, 0.2475, 0.6299], ["La", 0.8164, 0.8749, 0.7879], ["Hf", 0.3592, 0.7509, 0.7588], ["O", 0.5698, 0.2976, 0.5779], ["O", 0.6338, 0.6357, 0.7711], ["Hf", 0.8463, 0.7983, 0.6165], ["O", 0.7552, 0.9443, 0.9362], ["La", 0.354, 0.3002, 0.6368], ["O", 0.1504, 0.4324, 0.571], ["O", 0.4526, 0.0702, 0.7248], ["O", 0.8466, 0.0506, 0.8336], ["O", 0.2248, 0.6802, 0.7481], ["La", 0.4495, 0.2264, 0.5387], ["O", 0.0149, 0.6062, 0.5773], ["O", 0.2923, 0.3024, 0.5104], ["O", 0.0331, 0.807, 0.7343], ["O", 0.6794, 0.5237, 0.66], ["O", 0.0904, 0.3368, 0.864], ["N", 0.1686, 0.9382, 0.8505], ["Hf", 0.5221, 0.9726, 0.8495], ["O", 0.7284, 0.3236, 0.6396], ["La", 0.2676, 0.049, 0.9001], ["La", 0.3817, 0.615, 0.926], ["O", 0.8993, 0.2964, 0.77], ["O", 0.8756, 0.609, 0.7309], ["O", 0.6629, 0.6113, 0.4846], ["O", 0.9944, 0.2238, 0.5643], ["O", 0.6276, 0.117, 0.5028], ["O", 0.4824, 0.3471, 0.8659], ["N", 0.6124, 0.4272, 0.7311], ["O", 0.3298, 0.4681, 0.8917], ["La", 0.5275, 0.4891, 0.5851], ["O", 0.9237, 0.4235, 0.98], ["Hf", 0.4261, 0.0173, 0.5926], ["La", 0.4931, 0.754, 0.5431], ["La", 0.1795, 0.2442, 0.5648], ["N", 0.2857, 0.1463, 0.8309], ["O", 0.2849, 0.833, 0.7974], ["N", 0.4555, 0.0489, 0.8046], ["O", 0.7022, 0.4841, 0.5634], ["O", 0.1485, 0.5833, 0.4911], ["La", 0.7856, 0.0892, 0.8889], ["Hf", 0.1407, 0.2154, 0.8329], ["La", 0.1788, 0.2975, 0.9314], ["O", 0.4204, 0.6337, 0.7892], ["O", 0.8669, 0.0108, 0.7457], ["O", 0.1881, 0.1413, 0.9657], ["Hf", 0.959, 0.2081, 0.5115], ["O", 0.9891, 0.9056, 0.8047], ["O", 0.0573, 0.6514, 0.6766], ["La", 0.1414, 0.5164, 0.8611], ["N", 0.0437, 0.1292, 0.8011], ["O", 0.8234, 0.2849, 0.5005], ["Hf", 0.6453, 0.2068, 0.6137], ["Hf", 0.6555, 0.8287, 0.9191], ["O", 0.7072, 0.1114, 0.6612], ["O", 0.6147, 0.8497, 0.866], ["N", 0.5597, 0.7126, 0.9435], ["O", 0.1687, 0.9342, 0.5668], ["N", 0.032, 0.7729, 0.9538], ["La", 0.7935, 0.9643, 0.6849], ["O", 0.8361, 0.4763, 0.8472], ["O", 0.2604, 0.0296, 0.7547], ["O", 0.9706, 0.5797, 0.8937], ["La", 0.035, 0.0622, 0.952], ["Hf", 0.3308, 0.0036, 0.6964], ["Hf", 0.9269, 0.7106, 0.5429], ["La", 0.2014, 0.4929, 0.7551], ["La", 0.9031, 0.2331, 0.6197], ["O", 0.3846, 0.0536, 0.952], ["O", 0.4431, 0.6197, 0.8649], ["La", 0.7648, 0.464, 0.5072], ["O", 0.6944, 0.2929, 0.8105], ["N", 0.7648, 0.5005, 0.9322], ["O", 0.3287, 0.8438, 0.9864], ["O", 0.8001, 0.8074, 0.7241], ["Hf", 0.0091, 0.4634, 0.556], ["O", 0.5541, 0.9315, 0.9454], ["O", 0.8247, 0.6833, 0.656], ["O", 0.6731, 0.5962, 0.8675], ["O", 0.6041, 0.8926, 0.5296], ["Hf", 0.5892, 0.3144, 0.7716], ["O", 0.5279, 0.4832, 0.9258], ["Hf", 0.4276, 0.3569, 0.9229], ["La", 0.7284, 0.0019, 0.5573], ["O", 0.1777, 0.2885, 0.7797], ["O", 0.1781, 0.9452, 0.948], ["Hf", 0.3781, 0.53, 0.679], ["O", 0.507, 0.2478, 0.9511], ["O", 0.3736, 0.3837, 0.5749], ["Hf", 0.5234, 0.0841, 0.9394], ["N", 0.3728, 0.4646, 0.733], ["O", 0.4169, 0.0275, 0.5268], ["Hf", 0.052, 0.9104, 0.6119], ["La", 0.9208, 0.3789, 0.9057], ["La", 0.247, 0.9833, 0.513], ["N", 0.48, 0.4417, 0.6496], ["O", 0.1086, 0.1631, 0.4989], ["O", 0.1808, 0.9773, 0.6798], ["O", 0.0342, 0.064, 0.6265], ["O", 0.2606, 0.4509, 0.6575], ["Hf", 0.5036, 0.5341, 0.7527], ["O", 0.747, 0.9084, 0.6165], ["O", 0.9005, 0.922, 0.9846], ["O", 0.0566, 0.5502, 0.8003], ["Hf", 0.1968, 0.7929, 0.9585], ["N", 0.3413, 0.1478, 0.5843], ["O", 0.8097, 0.6863, 0.5752], ["O", 0.1054, 0.4543, 0.9298], ["Hf", 0.612, 0.3922, 0.674], ["O", 0.3505, 0.8502, 0.7117], ["O", 0.8766, 0.7075, 0.8243], ["N", 0.0475, 0.163, 0.7088], ["O", 0.9993, 0.2403, 0.9464], ["N", 0.5351, 0.104, 0.8808], ["Hf", 0.937, 0.728, 0.6973], ["O", 0.5674, 0.0783, 0.5897], ["O", 0.2739, 0.4729, 0.8169], ["O", 0.9179, 0.5545, 0.5156], ["Hf", 0.1366, 0.1287, 0.6638], ["Hf", 0.8982, 0.8527, 0.9307], ["O", 0.5351, 0.4598, 0.8062], ["O", 0.4598, 0.5582, 0.5225], ["La", 0.1642, 0.5779, 0.6248], ["La", 0.0642, 0.7308, 0.7961], ["O", 0.2058, 0.6336, 0.9713], ["O", 0.7742, 0.1596, 0.5871], ["N", 0.3806, 0.9215, 0.8612], ["Hf", 0.587, 0.1214, 0.6969], ["O", 0.0467, 0.4094, 0.7375], ["N", 0.7912, 0.7428, 0.9118], ["La", 0.0237, 0.584, 0.9576], ["O", 0.9238, 0.4051, 0.5966], ["O", 0.2625, 0.6397, 0.5714], ["La", 0.9085, 0.4815, 0.7753], ["Hf", 0.6404, 0.5863, 0.9227], ["O", 0.329, 0.4052, 0.9639], ["La", 0.0507, 0.9974, 0.7459], ["O", 0.2863, 0.1571, 0.6873]]}, "definitions": "The barrier for holes is the channel's valence edge less the insulator's, and that for electrons is the insulator's conduction edge less the channel's. By our own rule, the glass's valence edge passes over one filled level for every 20 anions, which in oxides usually puts it 0.2 to 0.7 eV under the highest, and with nitrogen can put it further. Its conduction edge passes over up to as many empty levels that are spread over fewer than ten atoms.", "notes_on_the_results": {"caveats": ["The channel has next to no gap in this calculation, and any that the real one has would lower the barrier for electrons."]}, "run_times": ["r²SCAN and HSE06 on the channel's crystal in our DFT code (8 atoms): 59 s on 16 vCPUs (AMD EPYC).", "melt, quench and vibrations of the glass with PET-MAD, 6 runs (98 atoms): 749 to 2,158 s each on 4 vCPUs (AMD EPYC, Intel Xeon).", "r²SCAN relaxation of the glass in our DFT code, 6 runs (98 atoms): 384 to 1,051 s each on 16 vCPUs (AMD EPYC, Intel Xeon).", "levels of the glass in our DFT code, once with HSE06 and twice with dielectric-dependent PBE0, 6 runs (98 atoms): 467 to 2,624 s each on 16 vCPUs (AMD EPYC, Intel Xeon).", "melt and quench of the insulator on the channel with PET-MAD, 10 runs (270 atoms): 1,353 to 10,587 s each on 16 vCPUs (AMD EPYC).", "r²SCAN relaxation of the stack in our DFT code, 10 runs (270 atoms): 791 to 1,248 s each on 16 vCPUs (AMD EPYC, Intel Xeon)."]}